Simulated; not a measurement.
{"material": "amorphous Si₈₀B₂₀ oxynitride with 69% N", "nominal_atomic_percent": {"B": 8.29, "N": 40.4, "O": 18.15, "Si": 33.16}, "how_its_cells_were_made": "The learned potential PET-MAD-S 1.6 cooled 6 melts of about 99 atoms (starting temperature 3900 to 4300 K) at 110 to 120 K/ps, with its pressure corrected to DFT's, to 45% of their starting temperature, and then to 300 K in a few ps. VASP, in r²SCAN+rVV10 without spin, then relaxed each glass's atoms and volume at 0 K. Springs kept the hot anions from pairing. So fast a quench leaves more disorder than a real glass has, and the composition may really crystallise or unmix.", "cell": "Number 4 of 6. One cell's values scatter about the glass's.", "atoms_in_the_cell": {"B": 8, "N": 40, "O": 18, "Si": 33}, "structure": {"method": "A learned potential's quench, last relaxed in r²SCAN+rVV10 by our DFT code.", "cubic_cell_side_angstrom": 10.365, "positions_angstrom": {"B": [[8.68, 5.68, 6.88], [2.16, 10.31, 9.52], [6.58, 6.2, 2.14], [7.03, 6.45, 6.47], [6.38, 2.09, 10.04], [1.88, 7.53, 2.46], [9.08, 1.01, 7.58], [8.42, 5.27, 0.58]], "N": [[1.29, 6.33, 1.8], [1.84, 7.67, 3.92], [5.67, 7.02, 1.34], [6.68, 8.33, 9.17], [5.39, 3.85, 2.3], [4.53, 7.71, 3.71], [9.87, 1.61, 0.89], [5.42, 9.87, 7.26], [3.89, 2.13, 7.73], [3.54, 5.06, 0.2], [2.06, 0.72, 0.38], [9.63, 7.86, 8.66], [6.1, 0.91, 9.21], [0.82, 9.87, 9.27], [8.32, 6.63, 5.79], [1.62, 5.82, 8.65], [9.94, 5.37, 7.38], [8.08, 8.47, 0.75], [7.39, 5.13, 1.54], [9.62, 5.05, 3.8], [4.31, 4.99, 7.81], [9.7, 4.71, 1.0], [1.63, 3.39, 1.47], [9.37, 7.33, 2.9], [8.48, 10.15, 8.04], [1.56, 3.5, 6.92], [7.16, 2.17, 0.86], [8.28, 10.29, 2.69], [2.09, 1.09, 5.54], [5.74, 6.94, 6.13], [6.91, 6.48, 3.53], [7.15, 1.08, 5.39], [2.99, 6.36, 5.71], [3.23, 5.16, 3.07], [3.38, 10.02, 8.78], [8.23, 2.73, 2.97], [0.78, 8.11, 6.82], [5.67, 3.34, 9.65], [6.82, 9.09, 4.77], [0.04, 0.7, 7.12]], "O": [[6.08, 3.1, 6.92], [4.54, 0.3, 4.69], [5.25, 9.39, 1.25], [8.08, 3.71, 5.41], [8.25, 6.04, 9.86], [0.33, 3.34, 9.3], [8.46, 2.23, 7.51], [3.85, 2.73, 4.34], [7.39, 5.56, 7.47], [3.23, 8.84, 6.26], [3.8, 7.4, 8.57], [2.62, 1.06, 2.86], [9.68, 10.19, 4.83], [10.23, 2.35, 4.69], [2.92, 8.09, 1.69], [3.98, 2.35, 0.88], [0.14, 9.36, 1.51], [4.99, 4.79, 5.02]], "Si": [[4.47, 5.74, 6.27], [7.05, 3.52, 2.0], [7.43, 2.53, 6.3], [6.02, 7.58, 4.51], [4.61, 0.74, 8.37], [0.15, 3.27, 0.55], [10.13, 5.81, 2.33], [5.01, 3.47, 8.06], [2.03, 7.84, 5.69], [2.38, 5.0, 1.55], [8.29, 7.64, 9.6], [0.77, 4.35, 8.08], [3.9, 8.78, 7.72], [8.42, 1.43, 1.83], [2.41, 2.18, 6.85], [9.15, 3.46, 4.2], [4.69, 3.81, 0.63], [3.22, 6.58, 4.04], [5.86, 10.29, 5.56], [8.08, 10.28, 4.41], [0.37, 6.81, 7.9], [6.87, 9.87, 8.47], [0.32, 1.0, 5.49], [6.37, 8.38, 0.53], [3.3, 5.84, 8.96], [8.55, 6.39, 4.12], [2.57, 1.89, 1.44], [4.51, 8.11, 2.05], [0.44, 0.2, 0.45], [10.22, 9.36, 7.91], [3.28, 1.24, 4.32], [9.07, 8.82, 2.06], [4.42, 4.08, 3.67]]}}, "density": {"method": "The volume that VASP's r²SCAN+rVV10 gave after the learned potential's quench.", "known_error": "It was 4% from the measured density (root mean square) in 45 oxide glasses and dense films.", "g_per_cm3": 2.78}, "thermal_conductivity": {"method": "Calculated by the harmonic theory of Allen and Feldman, in r²SCAN+rVV10 without spin, by our plane-wave PAW DFT code. That relaxed the cell's atoms again at its volume, to 0.003 eV/Å, and found its force constants by perturbation theory, at 500 eV and Γ. They were interpolated to 4×4×4 wavevectors, with the long-ranged forces of the Born charges. A mode's diffusivity sums its couplings to the others by the heat flux, and we gave that sum's delta function a Gaussian's standard deviation of 1.9 meV, which is four spacings of the lower half of the modes. The modes have Bose–Einstein statistics, and the structure is frozen at every temperature. Anharmonicity, the long free paths of sound waves, any electrons' heat and a film's interfaces are left out.", "known_error": "It usually reads low, and it failed its check on films. For about 55 bulk oxide glasses at room temperature, it gave a median 0.8 of the measured value, and 0.65 to 1.1 for eight in ten. About a quarter of those were measured as diffusivities, which we multiplied by our own heat capacities. For 19 oxide and nitride films the median was 0.8 too, but that range was 0.5 to 1.6, and it predicted the changes between one laboratory's films no better than assuming none. In–Zn and In–Ga–Zn oxides read 0.45 to 0.75, and no oxide of Hf or Zr could be checked. Other temperatures are nearly unchecked, and the cold values can be much lower still, as Si₃N₄'s was at 100 K.", "cautions": ["Some of these results are doubtful; see the notes after them."], "at_300_k_w_per_m_k": 1.18, "along_x_y_and_z_at_300_k_w_per_m_k": [1.3, 1.09, 1.16], "by_temperature_w_per_m_k": {"100 K": 0.459, "150 K": 0.719, "200 K": 0.918, "250 K": 1.07, "300 K": 1.18, "400 K": 1.34, "500 K": 1.44, "600 K": 1.5}, "notes_on_the_results": {"cautions": ["In this cell, halving or doubling the Gaussian changes the value at 100 K by 11%."]}}, "dielectric_response": {"method": "Perturbation theory in r²SCAN+rVV10 by our DFT code, on a shifted 2×2×2 mesh, with the ions' part from the harmonic modes at Γ. One soft mode can dominate that part in a cell.", "known_error": "These weren't themselves checked against measurements. In 356 oxide cells both constants were a median 2% above those of a method in VASP, whose static constant erred by about 25% against measured oxides. That one was 1.6 to 1.8 times too high for five of nine films with much La or Zr, and only 0.4 to 0.6 of the four highest measured constants, those of Nb₂O₅, SrTa₂O₆, LaLuO₃ and a bismuth borate.", "electronic_dielectric_constant": 3.47, "static_dielectric_constant": 6.72, "mean_born_charges_e": {"B": 2.13, "N": -2.26, "O": -1.88, "Si": 3.25}}, "run_times": ["r²SCAN+rVV10 relaxation, perturbation theory with a field and Allen–Feldman sums in our DFT code (99 atoms): 337 s on 16 vCPUs (AMD EPYC)."]}